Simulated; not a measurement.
{"material": "amorphous Ge₃₈In₁₀Se₅₂", "nominal_atomic_percent": {"Ge": 38.0, "In": 10.0, "Se": 52.0}, "how_its_cells_were_made": "A learned potential (a NEP) cooled 6 melts of about 100 atoms (starting temperature 1200 K) at 0.7 K/ps, under 0.3 GPa, and another, PET-MAD, annealed them. VASP, in r²SCAN+rVV10 without spin, then relaxed each glass's atoms and volume at 0 K. The melts were cooled under a load, which was chosen to bring six trial glasses near their measured densities. So fast a quench leaves more disorder than a real glass has, and the composition may really crystallise or unmix.", "cell": "Number 1 of 6. One cell's values scatter about the glass's.", "atoms_in_the_cell": {"Ge": 38, "In": 10, "Se": 52}, "structure": {"method": "A learned potential's quench, last relaxed in r²SCAN+rVV10 by our DFT code.", "cubic_cell_side_angstrom": 13.799, "positions_angstrom": {"Ge": [[0.94, 12.9, 6.04], [2.67, 11.28, 2.38], [11.05, 5.68, 4.91], [1.19, 0.19, 0.24], [4.56, 8.5, 8.56], [0.58, 11.91, 3.69], [1.8, 2.8, 5.73], [1.67, 9.21, 6.46], [11.46, 0.37, 3.29], [9.15, 6.25, 8.99], [10.05, 10.81, 12.53], [11.16, 13.6, 6.99], [0.14, 4.1, 7.06], [7.72, 12.57, 2.06], [7.95, 13.61, 12.14], [1.0, 4.61, 9.34], [5.22, 2.59, 6.74], [1.38, 1.96, 10.98], [7.5, 11.66, 10.53], [4.78, 0.4, 9.88], [11.7, 3.41, 7.8], [5.94, 6.45, 0.8], [1.76, 5.9, 4.36], [13.68, 12.27, 9.87], [8.2, 4.53, 7.46], [9.1, 2.11, 1.45], [8.62, 10.51, 3.4], [7.6, 5.57, 11.31], [1.87, 0.99, 7.47], [7.03, 11.25, 6.91], [0.12, 8.4, 8.37], [8.74, 9.43, 10.83], [4.79, 8.66, 0.41], [13.18, 5.28, 11.18], [11.5, 9.15, 13.59], [6.61, 4.5, 3.93], [8.42, 6.19, 0.94], [10.39, 7.63, 1.4]], "In": [[3.74, 6.09, 11.2], [0.48, 7.44, 2.48], [0.37, 3.91, 0.74], [0.83, 8.46, 12.2], [11.58, 1.12, 11.42], [3.65, 2.02, 2.46], [8.21, 8.19, 5.79], [11.13, 9.47, 9.09], [4.9, 12.21, 12.99], [4.87, 10.69, 5.3]], "Se": [[6.73, 5.78, 5.95], [7.41, 7.89, 12.16], [3.69, 8.76, 12.11], [3.08, 3.47, 9.93], [12.53, 1.1, 5.28], [10.36, 7.23, 6.89], [6.88, 2.79, 8.42], [6.34, 2.24, 4.61], [3.88, 8.23, 5.96], [1.09, 10.07, 10.06], [2.47, 2.04, 13.29], [12.07, 11.91, 2.88], [11.94, 7.89, 11.62], [10.82, 4.57, 9.66], [12.91, 11.75, 7.21], [6.39, 10.43, 0.38], [7.84, 12.88, 8.46], [0.22, 9.46, 4.51], [4.45, 12.46, 3.39], [7.04, 9.09, 8.06], [9.07, 0.46, 3.57], [2.44, 11.85, 0.0], [1.18, 3.69, 3.48], [5.53, 4.87, 12.84], [3.26, 8.93, 2.27], [8.73, 4.57, 2.86], [13.45, 6.14, 5.9], [6.02, 0.7, 13.22], [1.48, 5.94, 12.72], [12.02, 6.0, 1.93], [4.31, 0.42, 7.18], [10.35, 8.78, 3.48], [1.93, 6.81, 8.94], [4.81, 5.44, 2.7], [13.18, 13.18, 12.74], [6.71, 9.03, 3.79], [9.02, 1.68, 11.24], [11.56, 2.04, 1.62], [9.22, 4.76, 13.1], [9.97, 3.41, 6.09], [5.09, 11.66, 10.41], [13.72, 9.5, 0.69], [11.06, 12.0, 10.66], [12.37, 1.28, 8.78], [2.66, 11.34, 6.93], [5.4, 6.3, 9.16], [9.44, 12.8, 0.16], [2.47, 13.6, 10.43], [3.63, 4.3, 6.35], [0.98, 0.53, 2.53], [12.36, 3.4, 12.53], [9.17, 10.99, 5.74]]}}, "density": {"method": "The volume that VASP's r²SCAN+rVV10 gave after the learned potential's quench.", "known_error": "It was about 4% under the measured density in 32 chalcogenide glasses and films.", "g_per_cm3": 5.07}, "thermal_conductivity": {"method": "Calculated by the harmonic theory of Allen and Feldman, in r²SCAN+rVV10 without spin, by our plane-wave PAW DFT code. That relaxed the cell's atoms again at its volume, to 0.003 eV/Å, and found its force constants by perturbation theory, at 300 eV and Γ. They were interpolated to 4×4×4 wavevectors, with the long-ranged forces of the Born charges. A mode's diffusivity sums its couplings to the others by the heat flux, and we gave that sum's delta function a Gaussian's standard deviation of 0.4 meV, which is four spacings of the lower half of the modes. The modes have Bose–Einstein statistics, and the structure is frozen at every temperature. Anharmonicity, the long free paths of sound waves, any electrons' heat and a film's interfaces are left out.", "known_error": "It usually reads low, and it failed its check on changes. For about 35 chalcogenide glasses and films at room temperature, it gave a median of about 0.75 of the measured value, and 0.6 to 1.15 for eight in ten. Most bulk selenides read about 0.7, as did Ge₂Sb₂Te₅, the best-measured film, while one laboratory's films and two Te-rich glasses mostly read high. It followed the changes among bulk Ge–Ga–Se glasses, but among like tellurides it did worse than assuming none. Other temperatures are unchecked, and many such glasses soften or crystallise below 600 K.", "at_300_k_w_per_m_k": 0.214, "along_x_y_and_z_at_300_k_w_per_m_k": [0.227, 0.186, 0.229], "by_temperature_w_per_m_k": {"100 K": 0.189, "150 K": 0.203, "200 K": 0.209, "250 K": 0.212, "300 K": 0.214, "400 K": 0.216, "500 K": 0.216, "600 K": 0.217}}, "dielectric_response": {"method": "Perturbation theory in r²SCAN+rVV10 by our DFT code, on one shifted k-point, with the ions' part from the harmonic modes at Γ. One soft mode can dominate that part in a cell.", "known_error": "These weren't checked against measurements, and defect levels in a quenched cell's gap can inflate them. In 99 chalcogenide cells the electronic constant was a median 6% above that of a method in VASP, and the static one 9%. In this cell, the program warned that the k-points may be too few for this response.", "electronic_dielectric_constant": 12.8, "static_dielectric_constant": 25.2, "mean_born_charges_e": {"Ge": 2.09, "In": 2.95, "Se": -2.1}}, "run_times": ["r²SCAN+rVV10 relaxation, perturbation theory with a field and Allen–Feldman sums in our DFT code (100 atoms): 872 s on 16 vCPUs (AMD EPYC)."]}